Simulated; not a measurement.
{"formula": "IrCu5Ga2", "space_group": "Pbam", "property": "Mössbauer parameters", "of": {"nucleus": "193Ir"}, "method": {"name": "r²SCAN", "program": "dft", "known_error": "These runs use's own PAW data, which differ from the ground state's."}, "notes": ["Spin–orbit coupling is left out, which can move the gradients at and beside Ir. In our tests it moved some heavy elements' by next to nothing, and Bi's in Bi₂Se₃ by over half.", "Where the asymmetry is near 1, the signs and Vzz's axis say little."], "structure": {"cell": {"a": 5.2, "b": 10.369, "c": 3.717}, "sites": [["Ir", "2a", 0, 0, 0], ["Cu", "2c", 0, 0.5, 0], ["Cu", "4g", 0.0125, 0.2566, 0], ["Cu", "4h", 0.2382, 0.6332, 0.5], ["Ga", "4h", 0.237, 0.8794, 0.5]], "relaxed_in": "r²SCAN", "starting_structure": "a calculated one from the Alexandria database"}, "values": {"sites": {"Ir": {"isomer_shift_mm_per_s": -0.47, "quadrupole_splitting_mm_per_s": -2.3, "Vzz_1e21_V_per_m2": -13.0, "asymmetry": 0.97, "Vzz_axis": "at 87° to its shortest bond (to Ga)"}}}, "ground_state": {"method": "r²SCAN", "program": "dft", "energy_above_hull_meV_per_atom": 43, "magnetic_order": "none"}, "notes_on_the_results": {"notes": ["The parameters are for atoms at rest. Velocities are for the γ ray of 73 keV. The splitting has the sign of eQVzz, for the ground level's tabulated quadrupole moment Q of +751 mb (Stone, IAEA, INDC(NDS)-0833, 2021).", "By Löwdin's projections in the DFT code, Ir's d orbitals hold 8.28 electrons, and dxy + dx²−y² − (dxz + dyz)/2 − dz² is −0.11, with z along the axis of Vzz. These counts move charge from anions to cations, so they compare only between sites with like neighbours, and to about 0.03 electron. A positive imbalance makes Vzz more positive, but uneven p orbitals, which aren't counted, often outweigh it.", "The isomer shift is against Ir metal, from the density at the nucleus by a straight line that is fitted to the measured shifts of 7 sites. So few sites make the known error itself unsure, and five of them are complex ions, which we calculated in salts of our own choice."]}, "run_times": {"this_property": ["r²SCAN single point with electric field gradients (16 atoms, 936 k-points): 3.0 min on 4 vCPUs (Intel Xeon).", "r²SCAN single point with electric field gradients on a coarser k-mesh as a check (16 atoms, 440 k-points): 78 s on 4 vCPUs (Intel Xeon).", "r²SCAN single point (16 atoms, 440 k-points): 49 s on 16 vCPUs (Intel Xeon).", "Together these used 30 vCPU-minutes."]}}